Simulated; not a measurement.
{"formula": "Cs2Yb2SbP", "space_group": "P4mm", "property": "optical response and colour of a metal", "method": {"name": "r²SCAN+rVV10", "program": "dft", "known_error": "In our tests on 21 metals, its reflectance near 633 nm missed the measured one by 4 percentage points in the median, but by 19 to 28 in copper, TiN and AuAl₂, and in an earlier test by 38 in VN."}, "notes": ["The spectrum is that of independent particles, without local fields or spin–orbit coupling. The free electrons' damping isn't calculated, but taken as 0.1 eV. The transitions between bands are smeared by 0.1 eV, and their lifetimes, which would smooth peaks and dips, are left out.", "A reflectance is a flat surface's at normal incidence, and the colour is that of its mirror reflection in daylight. They and ε are means over polarisations. The film is free-standing and has that mean ε, and the sunlight is AM1.5G. The sphere is far smaller than the wavelength, and a value for a range is a mean over photon energy. The dip is the lowest clear local minimum from 390 to 750 nm, and its place is only rough.", "Correlation, which makes the electrons of a narrow f band heavier, is left out, so the real plasma energies are probably lower. r²SCAN+rVV10 misplaces the f levels of Yb, so the transitions from or to them are unreliable.", "The remaining notes are on the crystal's structure and ground state.", "r²SCAN binds trivalent Yb too weakly, by about 0.6 eV for each Yb atom beyond its usual error, and divalent YbCl₂ by 0.4, in our tests against measurement."], "caution": "Some of these results are doubtful; see the notes after them.", "values": {"unscreened_plasma_energy_of_free_electrons_eV": null, "polarisation_of_plasmon_and_onset": "none, as they are those of the mean ε", "lowest_plasmon_eV": null, "interband_onset_eV": 0.36, "reflectance_percent": {"450 nm": 29, "550 nm": 23, "633 nm": 20, "650 nm": 20}, "permittivity_at_633_nm": {"ε1": 6.9, "ε2": 1.2}, "dip_in_reflectance": {"wavelength_nm": 720, "reflectance_percent": 17}, "interband_ε2": {"0.5 eV": 2.7, "0.75 eV": 5.5, "1 eV": 7.6, "1.25 eV": 3.2, "1.5 eV": 2.6, "2 eV": 1.3, "3 eV": 6.8, "5 eV": 5.5}, "colour_CIELAB": {"L*": 55, "a*": 1, "b*": -9, "C*": 9}, "sunlight_absorbed_by_an_opaque_piece_percent": 76, "daylight_through_a_10_nm_film_percent": 73, "width_of_hyperbolic_range_eV": 0.0, "absorption_of_a_small_sphere_in_water_um2_per_um3": {"400 to 700 nm": 5.1, "700 to 1350 nm": 5.3}, "mean_interband_ε2_from_800_to_2500_nm": 4.7}, "structure": {"cell": {"a": 5.13, "c": 8.502}, "sites": [["Cs", "1a", 0, 0, 0], ["Cs", "1b", 0.5, 0.5, 0.2549], ["Yb", "2c", 0.5, 0, 0.6504], ["Sb", "1a", 0, 0, 0.4441], ["P", "1b", 0.5, 0.5, 0.8]], "relaxed_in": "r²SCAN+rVV10", "starting_structure": "a calculated one from the Open Quantum Materials Database"}, "ground_state": {"method": "r²SCAN+rVV10", "program": "dft", "energy_above_hull_meV_per_atom": 93, "magnetic_order": "none"}, "notes_on_the_results": {"notes": ["In this method it is a semimetal, whose few free carriers depend on how the Fermi level is smeared. Their plasma energy comes out about 0.5 eV (0.5 across c and 0.4 along c), which is too rough to count as a value, and the plasmon gets none either.", "Up to 8 eV, the mean ε₂ of the transitions between bands has local peaks of 8.2 at 0.9 eV, 8.9 at 3.6 eV and 11 at 4.2 eV. It first reaches 1 at 0.36 eV.", "Between 0.5 and 5 eV, a small sphere of it in water absorbs with its most prominent peak at 1.08 eV, where its cross-section for each volume is 7.5 μm² per μm³ and ε is 3.4 + 5.2i for the polarisation that absorbs most. By 5 eV that cross-section has risen further, to 83. The sphere's plasmon needs ε₁ near −3.5 and a small ε₂.", "From 5.63 eV to 6.78 eV, ε₁ is negative for one polarisation and positive for another, and that is the widest of several such stretches. But to count as hyperbolic it has to be larger in size than ε₂ in both, and no such range is 0.05 eV wide. Within that stretch it comes nearest at 6.55 eV, where ε is −0.61 + 1.9i across c and 0.89 + 2.9i along c.", "The remaining notes are on the crystal's structure and ground state.", "r²SCAN puts ytterbium's filled 4f states too high, which often closes a gap. In that functional the crystal's electrons nearly fill whole bands, so the real one may well be a semiconductor.", "Spin–orbit coupling takes the ground state's density of states at the Fermi level from 0.17 to 10.60 per eV per atom. So large a change may come from a sharp peak, and is then unreliable."]}, "run_times": {"this_property": ["r²SCAN+rVV10 single point with independent-particle optics (6 atoms, 294 k-points, 147-point k-mesh for the optics, 114 bands, k·p interpolation between the k-points): 2.1 min on 4 vCPUs (Intel Xeon)."]}}